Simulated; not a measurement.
{"subject": "A step of wet etching: the Si–Ge bond of SiH(OH)₂–GeH₃, attacked in water by H₂O₂ with HF, as an oxidant, with 3 further water molecules", "context": "The cluster is a free molecule that stands for one site of SiGe, with no lattice to hold it. The etchant is met in mixtures of HF and H₂O₂. Clusters and etchants are crossed systematically, so this needn't be a workable etch, and one step's rate isn't a film's etch rate.", "cluster_smiles": "O[SiH:1](O)[GeH3:2]", "etchant_smiles": "[OH:3][OH:4].F", "numbered_atoms": "1 is the centre, 2 leaves it, and 3 or an atom like it attacks, and parts from 4. Protons on N, O, S and halogens are free to move, so the names are of the starting forms.", "total_charge": 0, "method": {"search": "A learned potential (OrbMol-v2), with a correction for the solvent that we fitted to DFT, searched at random for the complexes, intermediates and saddles, with protons passing directly or by way of the other molecules. It kept only paths on which the named etchant breaks the named bond, though a water may bind the centre too, and which leave the cluster's other bonds whole. So an attack by another of the molecules, on another bond or on a capping group may be faster. Most of that search ran on a quicker network that we taught to copy the potential, which then refined the lowest. All structures are closed shells, so no path by way of radicals, or of the solid's own electrons and holes, was searched.", "structures_and_vibrations": "B3LYP-D4 in PySCF, in a C-PCM continuum of water with SMD's radii (but at least 2 Å for metals), then converged the lowest candidates, followed each saddle downhill to both its ends by relaxations in short steps, and gave the vibrations, by differences of its forces. Its basis is def2-SVP on H to F, and def2-TZVP on heavier atoms without the main groups' f functions, with diffuse functions on N, chalcogens and halogens. Every structure, vibration and energy here is from DFT or beyond. ", "energies": "Final energies are single points by PySCF, in the def2-TZVPD basis with density fitting, in SMD's continuum of water at 25 °C, with SMD18's radii for Br and I and at least 2 Å for each metal. Elements past Kr have def2's scalar-relativistic core potentials, and there is no other relativity, no spin–orbit coupling and no counterpoise correction. The second continuum is C-PCM, with 1.2 times the van der Waals radii (1.32 Å for H, and at least 2.4 Å for metals) and no surface tensions. The values in a vacuum are on the same structures. There most ions with two or more negative charges don't bind their last electrons, which only the basis holds in. CCSD(T) is a composite estimate of its basis limit in a vacuum, with ωB97M-V's solvation energy added: Hartree–Fock in quadruple zeta, MP2's correlation extrapolated from triple and quadruple zeta (both by PySCF), and Psi4's DLPNO-CCSD(T) less its local MP2 in triple zeta, with its normal cut-offs, but for a tight one on pairs and looser ones on triples. The bases are jun-cc-pV(n+d)Z for H, B to F and Al to Cl, cc-pwCVnZ for the d block, and aug-cc-pwCVnZ less its highest diffuse shell for the heavier p block, with core potentials from Cu on. The d block's outer cores and the heavier p block's d shells are correlated, and other cores are frozen. On 14 small reactions of ours, the local approximation was 0.014 eV (0.6% of their mean size) from canonical CCSD(T) on average, and at most 0.04 eV (3%), and bound every complex a little too weakly. ωB97M-V was repeated in def2-QZVPPD, as a check of the basis. Psi4 repeated ωB97M-V as a second code, with PCMSolver's IEF-PCM on the same spheres, in the median of five tilings. It began from PySCF's orbitals in a small basis, and took from PySCF SMD's surface tensions and any core potentials' integrals.", "charges_and_bond_orders": "Charges, Wiberg's bond orders (both in intrinsic atomic orbitals) and frontier levels are ωB97M-V's in SMD. Atoms are numbered by their lines in that point's own structure, and angles are in degrees.", "free_energies": "A free energy adds to each method's energy the zero-point and thermal terms of a rigid rotor and harmonic oscillator, with Grimme's free-rotor entropy for soft modes, at 1 mol/L. Each state is the lowest arrangement that was found for it, with no symmetry number or entropy of conformers, so values are for one bond. Changes of conformer and of hydrogen bonds, the moves of protons away from an intermediate's centre or within the reactants' and products' complexes, and a metal's uptake of water are all taken to be fast.", "barriers_and_rates": "The barrier is the largest rise in free energy along the path, from the separate reactants, their complex, or any intermediate that is reached before that rise's top. B3LYP-D4, with estimated thermal terms, judges which minima off the path are so reached. But where such a minimum seemed deep enough to raise the barrier, and its way in lay within about 30 kJ/mol of that top, ωB97M-V at 25 °C settles it for all methods. Every method's barrier is along the path that is lowest by ωB97M-V, which needn't be its own lowest. Rates are Eyring's, with no tunnelling or recrossing. The continuum is that of pure water at 25 °C at every temperature, which is a rough stand-in for a hot or concentrated bath, and its own entropy is counted in the energy. Bringing molecules together costs a gas's entropy here, so a barrier from the separate reactants probably grows too fast with temperature, by roughly 15 kJ/mol in 100 K, and these rates give no reliable activation energy."}, "known_errors": "These calculations missed their check against measurements, in every method. On 31 measured rates of molecules in water, ωB97M-V's barriers are 13 kJ/mol (17%) off on average, which is over a hundredfold in rate. It orders 49 of 53 clearly different pairs of molecules' rates rightly, but its differences are about as far off as the measured ones are large. Against 19 etch rates of Si, Ge and their compounds, each taken as one site's barrier, it's 27 kJ/mol (30%) off, and orders only 16 of 21 clear pairs rightly, so it doesn't predict selectivities. Its 22 activation energies are 30 kJ/mol (51%) too low on average. No molecule tested an oxidation, fluoride's attack on Si, or any bond of Si or Ge but Si–O, and nothing tested HfO₂, ZrO₂, a low-k film or any III–V compound but AlN. For bonds of Ge, ωB97M-V rightly makes SiGe slower than Si in TMAH, but with a barrier 40 kJ/mol (46%) too high. That of Ge in H₂O₂ is 57 (83%) too high, which wrongly makes it slower than Si there, though it really etches far faster. In our oxidations by peroxides, ωB97M-V is on average 14 kJ/mol (about 12% of the barrier) above CCSD(T) at 100 highest saddles whose O–O is over 1.7 Å, by up to 49, but on average level with it at 292 shorter ones. So a barrier with a long O–O is probably too high, and its choice between two mechanisms with unlike O–O lengths is unreliable. The products' complex is the lowest oxidised form that was found, which may lie further steps beyond the last saddle. In our own tests, three new searches in place of the one, with an earlier and less thorough way of following them up, moved 102 barriers by 4 kJ/mol (6%) on average, 13 of them by over 10, and by at most 26. Converging and vibrating the structures again in a triple-zeta basis on every atom moved 21 smaller cases' barriers by 1.2 kJ/mol (1.4%) on average, and by at most 4. The forces leave out the grid's response. Adding it, on a finer grid, moved 34 structures' free energies by 0.3 kJ/mol on average (0.4% of a typical barrier), and by at most 3.", "separate_reactants": {"about": "The zero of every level is the cluster alone at 1 mol/L, and the etchant together with its waters at 1 mol/L, each in the continuum. That leaves out the coming together of HF and H₂O₂ from a dilute bath, whose free energy is +10 kJ/mol by ωB97M-V at 1 mol/L, from three waters round each.", "cluster": {"centre": "Si2", "centre's_charge": 1.28, "centre's_neighbours": [{"atoms": "Si2–Ge4", "group": "GeH₃, which leaves", "length_ang": 2.392, "bond_order": 0.92, "charge": 0.14}, {"atoms": "Si2–O1", "group": "OH", "length_ang": 1.658, "bond_order": 0.75, "charge": -0.91, "hydrogen_bonds_accepted": 0, "angle_from_the_leaving_atom": 110}, {"atoms": "Si2–O3", "group": "OH", "length_ang": 1.658, "bond_order": 0.75, "charge": -0.91, "hydrogen_bonds_accepted": 0, "angle_from_the_leaving_atom": 111}, {"atoms": "Si2–H6", "group": "H", "length_ang": 1.477, "bond_order": 0.89, "charge": -0.18, "angle_from_the_leaving_atom": 115}], "highest_filled_eV": -9.667, "lowest_empty_eV": 0.887}, "etchant_with_its_waters": {"molecules": "H₂O₂ + HF + 3 H₂O", "highest_filled_eV": -10.851}}, "mechanism": "oxidation in several steps", "lowest_path_found": [{"point": "the reactants' complex", "molecules": "GeSiH₆O₂ + H₂O₂ + HF + 3 H₂O", "free_energy_at_25_C_kJ_per_mol": {"ωB97M-V": 13.2, "PBE0-D3(BJ)": 6.3, "r²SCAN-D4": 5.8, "LC-ωPBE-D3(BJ)": 11.8, "ωB97M-V in C-PCM": 16.4}, "energy_without_thermal_terms_by_ωB97M-V_kJ_per_mol": -46.2, "centre": "Si2", "centre's_charge": 1.25, "centre's_neighbours": [{"atoms": "Si2–Ge4", "group": "GeH₃, which leaves", "length_ang": 2.392, "bond_order": 0.93, "charge": 0.16}, {"atoms": "Si2–O1", "group": "OH", "length_ang": 1.658, "bond_order": 0.75, "charge": -0.89, "hydrogen_bonds_accepted": 1, "angle_from_the_leaving_atom": 111}, {"atoms": "Si2–O3", "group": "OH", "length_ang": 1.661, "bond_order": 0.74, "charge": -0.88, "hydrogen_bonds_accepted": 1, "angle_from_the_leaving_atom": 109}, {"atoms": "Si2–H12", "group": "H", "length_ang": 1.478, "bond_order": 0.9, "charge": -0.17, "angle_from_the_leaving_atom": 115}]}, {"point": "saddle 1", "what": "Between the two ends of its descents, Si2–O5 forms and H17 moves from O5 to F7.", "unstable_mode_per_cm": "135i", "that_mode_mostly_changes": ["O5–H17", "F7–H17", "Si2–O5"], "free_energy_at_25_C_kJ_per_mol": {"ωB97M-V": 63.6, "PBE0-D3(BJ)": 60.6, "r²SCAN-D4": 51.7, "LC-ωPBE-D3(BJ)": 61.2, "ωB97M-V in C-PCM": 65.3}, "energy_without_thermal_terms_by_ωB97M-V_kJ_per_mol": 15.1, "centre": "Si2", "centre's_charge": 1.23, "centre's_neighbours": [{"atoms": "Si2–Ge4", "group": "GeH₃, which leaves", "length_ang": 2.388, "bond_order": 0.91, "charge": 0.15}, {"atoms": "Si2–O1", "group": "OH", "length_ang": 1.677, "bond_order": 0.72, "charge": -0.92, "hydrogen_bonds_accepted": 0, "angle_from_the_leaving_atom": 115}, {"atoms": "Si2–O3", "group": "OH", "length_ang": 1.751, "bond_order": 0.58, "charge": -0.86, "hydrogen_bonds_accepted": 1, "angle_from_the_leaving_atom": 102}, {"atoms": "Si2–O5", "group": "OH(O)", "length_ang": 2.068, "bond_order": 0.32, "charge": -0.45, "hydrogen_bonds_accepted": 0, "angle_from_the_leaving_atom": 90}, {"atoms": "Si2–H12", "group": "H", "length_ang": 1.484, "bond_order": 0.84, "charge": -0.21, "angle_from_the_leaving_atom": 118}], "other_changing_bonds": [{"atoms": "O5–H17", "length_ang": 1.211, "bond_order": 0.42}, {"atoms": "F7–H17", "length_ang": 1.141, "bond_order": 0.41}]}, {"point": "intermediate 1", "what": "an adduct", "molecules": "GeSiH₇O₄⁻ + HF + H₃O⁺ + 2 H₂O", "free_energy_at_25_C_kJ_per_mol": {"ωB97M-V": 62.1, "PBE0-D3(BJ)": 58.9, "r²SCAN-D4": 53.5, "LC-ωPBE-D3(BJ)": 60.3, "ωB97M-V in C-PCM": 65.2}, "energy_without_thermal_terms_by_ωB97M-V_kJ_per_mol": 7.7, "centre": "Si2", "centre's_charge": 1.25, "centre's_neighbours": [{"atoms": "Si2–Ge4", "group": "GeH₃, which leaves", "length_ang": 2.406, "bond_order": 0.88, "charge": 0.12}, {"atoms": "Si2–O1", "group": "OH", "length_ang": 1.701, "bond_order": 0.67, "charge": -0.88, "hydrogen_bonds_accepted": 1, "angle_from_the_leaving_atom": 116}, {"atoms": "Si2–O3", "group": "OH", "length_ang": 1.79, "bond_order": 0.53, "charge": -0.85, "hydrogen_bonds_accepted": 1, "angle_from_the_leaving_atom": 91}, {"atoms": "Si2–O5", "group": "O(O)", "length_ang": 1.885, "bond_order": 0.45, "charge": -0.49, "hydrogen_bonds_accepted": 1, "angle_from_the_leaving_atom": 91}, {"atoms": "Si2–H12", "group": "H", "length_ang": 1.49, "bond_order": 0.84, "charge": -0.21, "angle_from_the_leaving_atom": 126}]}, {"point": "saddle 2", "what": "Between the two ends of its descents, H19 moves from O10 to O3.", "unstable_mode_per_cm": "437i", "that_mode_mostly_changes": ["O3–H19", "O10–H19"], "free_energy_at_25_C_kJ_per_mol": {"ωB97M-V": 66.1, "PBE0-D3(BJ)": 63.3, "r²SCAN-D4": 50.4, "LC-ωPBE-D3(BJ)": 67.7, "ωB97M-V in C-PCM": 65.3}, "energy_without_thermal_terms_by_ωB97M-V_kJ_per_mol": 27.2, "centre": "Si2", "centre's_charge": 1.29, "centre's_neighbours": [{"atoms": "Si2–Ge4", "group": "GeH₃, which leaves", "length_ang": 2.418, "bond_order": 0.86, "charge": 0.11}, {"atoms": "Si2–O1", "group": "OH", "length_ang": 1.74, "bond_order": 0.58, "charge": -0.96, "hydrogen_bonds_accepted": 0, "angle_from_the_leaving_atom": 93}, {"atoms": "Si2–O3", "group": "OH", "length_ang": 1.717, "bond_order": 0.62, "charge": -0.79, "hydrogen_bonds_accepted": 1, "angle_from_the_leaving_atom": 119}, {"atoms": "Si2–O5", "group": "O(O)", "length_ang": 1.908, "bond_order": 0.42, "charge": -0.48, "hydrogen_bonds_accepted": 1, "angle_from_the_leaving_atom": 84}, {"atoms": "Si2–H12", "group": "H", "length_ang": 1.485, "bond_order": 0.85, "charge": -0.23, "angle_from_the_leaving_atom": 123}], "other_changing_bonds": [{"atoms": "O3–H19", "length_ang": 1.23, "bond_order": 0.39}, {"atoms": "O10–H19", "length_ang": 1.181, "bond_order": 0.44}]}, {"point": "intermediate 2", "what": "an adduct", "molecules": "GeSiH₈O₄ + HF + 3 H₂O", "free_energy_at_25_C_kJ_per_mol": {"ωB97M-V": 45.1, "PBE0-D3(BJ)": 45.9, "r²SCAN-D4": 40.2, "LC-ωPBE-D3(BJ)": 48.7, "ωB97M-V in C-PCM": 45.4}, "energy_without_thermal_terms_by_ωB97M-V_kJ_per_mol": -10.3, "centre": "Si2", "centre's_charge": 1.24, "centre's_neighbours": [{"atoms": "Si2–Ge4", "group": "GeH₃, which leaves", "length_ang": 2.402, "bond_order": 0.89, "charge": 0.15}, {"atoms": "Si2–O1", "group": "OH", "length_ang": 1.687, "bond_order": 0.69, "charge": -0.87, "hydrogen_bonds_accepted": 1, "angle_from_the_leaving_atom": 120}, {"atoms": "Si2–O3", "group": "OH₂", "length_ang": 2.031, "bond_order": 0.33, "charge": -0.72, "hydrogen_bonds_accepted": 0, "angle_from_the_leaving_atom": 86}, {"atoms": "Si2–O5", "group": "O(O)", "length_ang": 1.763, "bond_order": 0.58, "charge": -0.57, "hydrogen_bonds_accepted": 0, "angle_from_the_leaving_atom": 89}, {"atoms": "Si2–H12", "group": "H", "length_ang": 1.478, "bond_order": 0.86, "charge": -0.21, "angle_from_the_leaving_atom": 124}]}, {"point": "saddle 3", "what": "Between the two ends of its descents, Ge4–O5 forms, Si2–Ge4 breaks, O5–O6 breaks and H19 moves from O3 to O6.", "unstable_mode_per_cm": "465i", "that_mode_mostly_changes": ["O5–O6", "Ge4–O5"], "free_energy_at_25_C_kJ_per_mol": {"ωB97M-V": 85.3, "PBE0-D3(BJ)": 68.6, "r²SCAN-D4": 38.0, "LC-ωPBE-D3(BJ)": 102.2, "ωB97M-V in C-PCM": 80.3}, "energy_without_thermal_terms_by_ωB97M-V_kJ_per_mol": 42.3, "centre": "Si2", "centre's_charge": 1.38, "centre's_neighbours": [{"atoms": "Si2–Ge4", "group": "GeH₃, which leaves", "length_ang": 2.526, "bond_order": 0.65, "charge": 0.12}, {"atoms": "Si2–O1", "group": "OH", "length_ang": 1.666, "bond_order": 0.72, "charge": -0.91, "hydrogen_bonds_accepted": 0, "angle_from_the_leaving_atom": 100}, {"atoms": "Si2–O3", "group": "OH₂", "length_ang": 1.858, "bond_order": 0.43, "charge": -0.72, "hydrogen_bonds_accepted": 0, "angle_from_the_leaving_atom": 165}, {"atoms": "Si2–O5", "group": "O(O)", "length_ang": 1.691, "bond_order": 0.69, "charge": -0.57, "hydrogen_bonds_accepted": 0, "angle_from_the_leaving_atom": 74}, {"atoms": "Si2–H12", "group": "H", "length_ang": 1.483, "bond_order": 0.82, "charge": -0.23, "angle_from_the_leaving_atom": 95}], "other_changing_bonds": [{"atoms": "Ge4–O5", "length_ang": 2.618, "bond_order": 0.15}, {"atoms": "O5–O6", "length_ang": 1.631, "bond_order": 0.8}]}, {"point": "the products' complex", "molecules": "GeSiH₆O₃ + HF + 4 H₂O", "free_energy_at_25_C_kJ_per_mol": {"ωB97M-V": -467.2, "PBE0-D3(BJ)": -452.0, "r²SCAN-D4": -462.4, "LC-ωPBE-D3(BJ)": -460.8, "ωB97M-V in C-PCM": -465.2}, "energy_without_thermal_terms_by_ωB97M-V_kJ_per_mol": -525.6, "centre": "Si2", "centre's_charge": 1.65, "centre's_neighbours": [{"atoms": "Si2–Ge4", "group": "GeH₃(O), which leaves", "length_ang": 3.172, "bond_order": 0, "charge": 0.82}, {"atoms": "Si2–O1", "group": "O(Ge)", "length_ang": 1.648, "bond_order": 0.72, "charge": -0.97, "hydrogen_bonds_accepted": 1}, {"atoms": "Si2–O3", "group": "OH", "length_ang": 1.636, "bond_order": 0.78, "charge": -0.93, "hydrogen_bonds_accepted": 0}, {"atoms": "Si2–O6", "group": "OH", "length_ang": 1.636, "bond_order": 0.78, "charge": -0.94, "hydrogen_bonds_accepted": 0}, {"atoms": "Si2–H12", "group": "H", "length_ang": 1.472, "bond_order": 0.85, "charge": -0.21}]}], "barrier": {"at_25_C_kJ_per_mol": {"ωB97M-V": 85.3, "PBE0-D3(BJ)": 68.6, "r²SCAN-D4": 53.5, "LC-ωPBE-D3(BJ)": 102.2, "ωB97M-V in C-PCM": 80.3}, "range_over_the_methods_kJ_per_mol": 48.7, "that_range_as_percent_of_ωB97M-V's_barrier": 57, "by_ωB97M-V_it_runs": "from the separate reactants to saddle 3", "its_parts_by_ωB97M-V_kJ_per_mol": {"energy_in_a_vacuum": 12.9, "the_continuum": 29.4, "zero_point_energy": -3.1, "thermal_enthalpy": 2.3, "minus_T_times_entropy": 43.8}, "the_same_rise_by_the_structures'_B3LYP-D4_kJ_per_mol": 68.6, "the_same_rise_in_repeats_kJ_per_mol": {"ωB97M-V/def2-QZVPPD": 86.7, "ωB97M-V by Psi4": 85.2}}, "rates": [{"celsius": 25, "barrier_by_ωB97M-V_kJ_per_mol": 85.3, "log10_of_the_rate_per_second_with_1_mol_per_L_of_etchant_with_its_parts_together": {"ωB97M-V": -2.2, "PBE0-D3(BJ)": 0.8, "r²SCAN-D4": 3.4, "LC-ωPBE-D3(BJ)": -5.1, "ωB97M-V in C-PCM": -1.3}}, {"celsius": 80, "barrier_by_ωB97M-V_kJ_per_mol": 94.5, "log10_of_the_rate_per_second_with_1_mol_per_L_of_etchant_with_its_parts_together": {"ωB97M-V": -1.1, "PBE0-D3(BJ)": 1.4, "r²SCAN-D4": 3.5, "LC-ωPBE-D3(BJ)": -3.6, "ωB97M-V in C-PCM": -0.4}}], "net_reaction": {"about": "That bond's reaction with the neutral reagent, between separate molecules in the continuum with no explicit water, each at 1 mol/L but for water, which is pure. The path's own products may differ from these, as by taking up water. Against eight measured equilibria, ωB97M-V's net reactions are 28 kJ/mol (109%) too favourable for the four in which HF replaces a borate's OH, and 6 (47%) off on average for the rest.", "smiles": "OO + O[SiH](O)[GeH3] >> O + O[SiH](O)[O][GeH3]", "free_energy_at_25_C_kJ_per_mol": {"ωB97M-V": -474.8, "PBE0-D3(BJ)": -453.6, "r²SCAN-D4": -466.1, "LC-ωPBE-D3(BJ)": -467.4, "CCSD(T)": -481.9, "ωB97M-V in C-PCM": -472.3}, "energy_without_thermal_terms_by_ωB97M-V_kJ_per_mol": -488.8}, "other_saddles_or_held_points": {"about": "These are the structures' own B3LYP-D4 energies, with no thermal terms, above the reactants' complex. None is on the paths above.", "list": [{"between": ["the reactants' complex", "intermediate 2"], "is_a_saddle": true, "energy_kJ_per_mol": 74.3, "changing_bonds_ang": ["Si–O 2.16", "O–H 1.43", "O–H 1.11", "F–H 1.26", "O–H 1.07"]}, {"between": ["the products' complex", "intermediate 1"], "is_a_saddle": true, "energy_kJ_per_mol": 80.5, "changing_bonds_ang": ["Si–Ge 2.50", "Si–O 1.77", "Ge–O 2.68", "O–O 1.61", "O–H 1.50", "O–H 1.04"]}, {"between": ["the reactants' complex", "the products' complex"], "is_a_saddle": true, "energy_kJ_per_mol": 95.4, "changing_bonds_ang": ["Si–Ge 2.50", "Si–O 1.81", "Ge–O 2.69", "O–O 1.61", "O–H 1.47", "F–H 1.00"]}]}, "starts_in_the_search": 8039, "series": ["Si–GeH₃, with H or OH on the centre, in which what changes is the number of OH groups on the centre", "SiH(OH)₂–GeH₃ with each etchant"], "structures_ang": {"the separate cluster": ["O -0.442 -1.701 1.087", "Si 0.398 -0.875 -0.080", "O 1.960 -0.558 0.377", "Ge -0.744 1.148 -0.652", "H -0.823 -1.207 1.831", "H 0.532 -1.844 -1.187", "H 2.138 0.203 0.952", "H -0.826 2.081 0.575", "H -0.011 1.902 -1.780", "H -2.182 0.850 -1.123"], "the reactants' complex": ["O 1.494 0.054 1.108", "Si 1.598 -0.410 -0.480", "O 0.167 -1.047 -1.032", "Ge 2.209 1.443 -1.865", "O -1.537 -2.529 0.491", "O -1.868 -1.615 1.554", "F -0.186 2.067 1.534", "O 0.369 -1.635 2.982", "O -1.557 0.806 -2.010", "O -2.094 0.946 0.675", "H 0.951 0.854 1.316", "H 2.566 -1.527 -0.474", "H -0.470 -0.423 -1.465", "H 2.478 0.983 -3.312", "H 3.478 2.142 -1.335", "H 1.066 2.481 -1.900", "H -0.908 -2.003 -0.072", "H -1.065 -1.668 2.156", "H -2.232 0.589 -2.673", "H 0.894 -1.085 2.354", "H 0.810 -2.499 2.995", "H -1.080 1.577 -2.361", "H -2.031 -0.002 0.972", "H -1.059 1.576 1.151", "H -1.996 0.924 -0.308"], "saddle 1": ["O -1.664 1.042 0.585", "Si -0.001 1.030 0.376", "O 0.308 0.058 1.799", "Ge 1.110 3.073 0.922", "O -0.337 1.710 -1.547", "O -1.402 2.682 -1.684", "F -1.138 -0.196 -2.668", "O 2.150 -3.420 0.617", "O -0.153 -2.370 1.165", "O -1.587 -2.211 -0.965", "H -2.131 1.620 -0.041", "H 0.720 0.050 -0.474", "H -0.115 0.341 2.625", "H 2.633 2.962 0.675", "H 0.607 4.271 0.081", "H 0.925 3.450 2.411", "H -0.753 0.748 -2.155", "H -0.927 3.526 -1.575", "H -0.709 -2.317 0.301", "H 2.564 -2.988 -0.149", "H 2.088 -4.357 0.371", "H 0.745 -2.792 0.932", "H 0.030 -1.403 1.489", "H -1.571 -3.027 -1.489", "H -1.394 -1.478 -1.604"], "intermediate 1": ["O -0.098 -1.741 0.818", "Si 0.076 -0.159 1.421", "O -1.564 0.308 0.878", "Ge 1.090 1.424 -0.079", "O 1.748 -0.571 2.187", "O 2.739 -1.019 1.226", "F 1.997 -2.043 4.106", "O -2.231 0.091 -1.511", "O -1.445 2.188 -2.849", "O -0.748 -1.992 -1.827", "H 0.644 -2.331 1.019", "H -0.254 0.091 2.852", "H -2.285 -0.045 1.424", "H 2.476 1.929 0.388", "H 1.301 0.823 -1.492", "H 0.218 2.688 -0.293", "H -1.975 0.232 -0.487", "H 3.403 -0.309 1.275", "H 1.882 -1.438 3.309", "H -1.927 0.904 -2.034", "H -1.663 -0.710 -1.788", "H -2.170 2.811 -3.020", "H -0.819 2.679 -2.290", "H -0.447 -1.973 -0.882", "H 0.052 -1.836 -2.353"], "saddle 2": ["O 2.310 1.239 -0.979", "Si 0.579 1.084 -0.899", "O 0.703 0.477 0.702", "Ge 0.484 -0.466 -2.752", "O -1.300 0.773 -0.793", "O -1.994 1.607 0.181", "F -2.466 -1.314 -0.730", "O -1.946 -2.369 1.697", "O 2.984 0.321 2.060", "O -1.081 0.030 2.260", "H 2.629 1.636 -1.802", "H 0.249 2.526 -1.026", "H 1.601 0.438 1.142", "H -0.893 -0.791 -3.376", "H 1.113 -1.821 -2.339", "H 1.370 0.074 -3.903", "H -1.938 -0.412 -0.752", "H -2.624 2.093 -0.379", "H -0.195 0.222 1.503", "H -1.235 -3.027 1.653", "H -2.156 -2.148 0.761", "H 3.721 0.755 1.600", "H 3.269 -0.601 2.161", "H -1.394 -0.924 2.118", "H -1.790 0.597 1.893"], "intermediate 2": ["O -1.294 -0.635 0.312", "Si -0.935 -0.389 -1.317", "O 0.585 0.801 -0.683", "Ge 0.759 -1.716 -2.385", "O -2.162 -1.449 -2.007", "O -3.509 -0.978 -1.678", "F -0.194 2.990 0.626", "O 0.304 -0.336 2.515", "O -0.080 2.238 2.885", "O 2.563 -0.246 0.846", "H -2.019 -1.262 0.464", "H -1.459 0.878 -1.869", "H 0.294 1.631 -0.230", "H 1.400 -0.931 -3.553", "H 0.228 -3.045 -2.963", "H 1.900 -2.065 -1.402", "H 0.054 1.238 2.817", "H -3.805 -0.605 -2.528", "H 1.318 0.420 -0.129", "H 1.193 -0.372 2.105", "H -0.300 -0.483 1.747", "H -0.170 2.685 1.633", "H -0.919 2.369 3.356", "H 2.911 -1.056 0.437", "H 3.337 0.319 0.998"], "saddle 3": ["O 1.893 -0.505 2.157", "Si 0.479 -0.499 1.276", "O 0.609 1.344 1.078", "Ge 0.203 -2.982 0.900", "O 0.473 -0.725 -0.400", "O 0.556 0.620 -1.319", "F -3.068 2.148 -0.333", "O -1.436 2.734 1.757", "O -1.998 0.793 -2.005", "O 2.626 -0.108 -2.894", "H 2.264 -1.371 2.379", "H -0.759 -0.353 2.080", "H -0.200 1.895 1.391", "H 1.283 -3.719 0.067", "H 0.216 -3.670 2.301", "H -1.165 -3.353 0.272", "H -2.606 1.552 -1.039", "H 1.316 0.352 -1.907", "H 0.717 1.510 0.101", "H -2.092 2.537 1.050", "H -1.841 2.416 2.580", "H -2.357 -0.109 -1.997", "H -1.019 0.700 -1.817", "H 3.433 -0.233 -2.369", "H 2.471 -0.972 -3.309"], "the products' complex": ["O -1.559 1.167 0.819", "Si -1.453 1.429 -0.804", "O -1.856 0.041 -1.572", "Ge -1.227 2.277 2.244", "O 2.149 0.568 -0.349", "O 0.038 1.983 -1.187", "F 1.599 -0.603 2.113", "O -0.618 -1.313 1.539", "O -0.443 -2.221 -1.012", "O 2.062 -1.713 -1.989", "H 2.092 -1.531 -2.942", "H -2.414 2.451 -1.246", "H -1.356 -0.796 -1.397", "H 0.275 2.589 2.219", "H -1.651 1.441 3.455", "H -2.096 3.525 2.030", "H 0.834 1.471 -0.862", "H 2.177 -0.224 -0.930", "H 2.001 0.208 0.550", "H 0.638 -0.930 1.882", "H -0.550 -1.774 0.664", "H -0.790 -3.072 -1.319", "H 0.465 -2.135 -1.394", "H -1.073 -0.461 1.324", "H 2.755 -2.376 -1.837"]}, "run_times": ["search by a learned potential (OrbMol-v2) plus a model of solvation (25 atoms): 726 s on 32 vCPUs (AMD EPYC).", "convergence of saddles, with the descents to their ends, by B3LYP-D4 in C-PCM water, in PySCF, 8 runs (25 atoms): 340 to 1,074 s each on 8 vCPUs (AMD EPYC, Intel Xeon).", "relaxation of the lowest candidates by B3LYP-D4 in C-PCM water, in PySCF, 5 runs (25 atoms): 41 to 442 s each on 8 vCPUs (AMD EPYC, Intel Xeon).", "vibrations by B3LYP-D4 in C-PCM water, in PySCF, 7 runs (25 atoms): 518 to 1,499 s each on 16 vCPUs (AMD EPYC, Intel Xeon).", "def2-TZVPD single points in PySCF, in four functionals in SMD water, and in ωB97M-V also in C-PCM and a vacuum, 16 runs (3 to 25 atoms): 18 to 1,125 s each on 4 vCPUs (AMD EPYC).", "search by a learned potential (OrbMol-v2) plus a model of solvation, 3 runs (3 to 10 atoms): 10 to 215 s each on 4 vCPUs (AMD EPYC).", "relaxation of the lowest candidates by B3LYP-D4 in C-PCM water, in PySCF, 5 runs (3 to 15 atoms): 17 to 210 s each on 4 vCPUs (AMD EPYC).", "vibrations by B3LYP-D4 in C-PCM water, in PySCF, 5 runs (3 to 15 atoms): 7 to 336 s each on 4 vCPUs (AMD EPYC).", "search by a learned potential (OrbMol-v2) plus a model of solvation, 2 runs (11 to 15 atoms): 77 to 381 s each on 16 vCPUs (AMD EPYC).", "ωB97M-V/def2-QZVPPD single point in SMD water, in PySCF, 7 runs (25 atoms): 193 to 362 s each on 16 vCPUs (AMD EPYC, Intel Xeon).", "ωB97M-V/def2-QZVPPD single point in SMD water, in PySCF, 2 runs (10 to 15 atoms): 56 to 143 s each on 4 vCPUs (AMD EPYC)."]}